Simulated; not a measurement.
{"formula": "CaLaPS", "space_group": "R3m", "property": "lattice thermal conductivity", "of": {"temperature_K": 600}, "method": {"name": "the phonons' Boltzmann equation with three-phonon, four-phonon and isotope scattering, and wave-like tunnelling between branches, on forces from r²SCAN+rVV10", "program": "The DFT code, phono3py 4.13 and FourPhonon 1.3, with our own scripts for the force constants", "known_error": "In our test of r²SCAN near 300 K on 44 crystals that are bonded in three dimensions, it lay typically 13% above single crystals' measured values and 50% above polycrystals', and one in ten was off by a factor of 2."}, "notes": ["The crystal is taken as perfectly ordered, and any mixing of its elements on one kind of site, as in a solid solution, would usually lower the conductivity, and greatly if their masses differ widely.", "The conductivity is a mean over directions, for the perfect lattice as it is at 0 K, whether or not that survives to this temperature.", "The force constants were fitted to the forces in 150 randomly displaced supercells, with Born charges found by perturbation theory with r²SCAN.", "The strongest bonds set the cubic forces' share, which says little of a loosely held atom.", "The carriers' medians are weighted by the heat that each mode carries, and that of the free path needn't be the product of the other two. These medians follow whichever modes still carry the heat, so more scattering can raise them.", "Branches are counted from the lowest at each wavevector.", "The phonons' mesh has 3,249 wavevectors, and a listed mode's share of the heat is that of all its equivalent wavevectors together. The modes nearest Γ also stand for the longer waves that the mesh misses, so their shares, and those of the lowest frequencies, depend on the mesh.", "Tunnelling between branches is in the conductivity, and is left out of the shares of the heat and of the medians.", "Wavevectors q are in the reciprocal axes of the conventional cell.", "The remaining notes are on the crystal's structure and ground state.", "The gap in r²SCAN+rVV10 is typically 20 to 30% too narrow, by our tests."], "structure": {"cell": {"a": 4.196, "c": 20.209}, "sites": [["Ca", "3a", 0, 0, 0], ["La", "3a", 0, 0, 0.4949], ["P", "3a", 0, 0, 0.7492], ["S", "3a", 0, 0, 0.2504]], "relaxed_in": "r²SCAN+rVV10", "starting_structure": "a calculated one from the Alexandria database"}, "values": {"conductivity_W_per_m_K": 3.3, "conductivity_by_axis_W_per_m_K": {"a": 3.8, "b": 3.8, "c": 2.3}, "isotopically_pure_conductivity_W_per_m_K": 3.3, "conductivity_in_100_nm_grains_W_per_m_K": 2.5, "conductivity_by_axis_within_one_100_nm_grain_W_per_m_K": {"a": 3.0, "b": 3.0, "c": 1.5}, "frequency_below_which_heat_is_carried_in_100_nm_grains_cm-1": {"50%": 79, "90%": 167}, "percent_of_heat_by_the_lowest_three_branches_in_100_nm_grains": 78, "lattice_thermal_diffusivity_mm2_per_s": 2.1, "isochoric_heat_capacity_MJ_per_m3_K": 1.58, "heat_carriers": {"median_free_path_nm": 16, "median_speed_km_per_s": 2.5, "median_lifetime_ps": 5.4, "percent_of_heat_capacity_that_carries_half_the_heat": 2.3}, "frequency_below_which_heat_is_carried_cm-1": {"50%": 68, "90%": 157}, "percent_of_heat_by_frequency_cm-1": {"0 to 40": 24, "40 to 60": 19, "60 to 80": 18, "80 to 100": 11, "100 to 120": 8, "120 to 140": 5, "140 to 160": 6, "160 to 180": 4, "180 to 200": 2, "over 200": 4}, "percent_of_heat_by_branch": {"1": 35, "2": 20, "3": 27, "4": 5, "5": 6, "6": 1, "7 to 12": 5}, "modes_that_carry_the_most_heat": [{"branch": 1, "at": "q = (1/19, 1/19, 0)", "equivalent_wavevectors": 6, "frequency_cm-1": 25, "speed_km_per_s": 2.9, "lifetime_ps": 120, "percent_of_heat": 3.3}, {"branch": 3, "at": "q = (0, 0, 1/3)", "equivalent_wavevectors": 2, "frequency_cm-1": 27, "speed_km_per_s": 4.9, "lifetime_ps": 64, "percent_of_heat": 2.6}, {"branch": 3, "at": "q = (1/19, 0, 0)", "equivalent_wavevectors": 6, "frequency_cm-1": 27, "speed_km_per_s": 5.5, "lifetime_ps": 19, "percent_of_heat": 2.3}, {"branch": 1, "at": "q = (0, 1/19, 1/3)", "equivalent_wavevectors": 6, "frequency_cm-1": 21, "speed_km_per_s": 2.9, "lifetime_ps": 62, "percent_of_heat": 2.0}, {"branch": 1, "at": "q = (1/19, 1/19, 2/3)", "equivalent_wavevectors": 12, "frequency_cm-1": 39, "speed_km_per_s": 2.7, "lifetime_ps": 49, "percent_of_heat": 1.9}, {"branch": 2, "at": "q = (1/19, 0, 1/3)", "equivalent_wavevectors": 6, "frequency_cm-1": 22, "speed_km_per_s": 2.9, "lifetime_ps": 56, "percent_of_heat": 1.8}, {"branch": 1, "at": "q = (1/19, 0, 1/3)", "equivalent_wavevectors": 6, "frequency_cm-1": 22, "speed_km_per_s": 2.9, "lifetime_ps": 55, "percent_of_heat": 1.7}, {"branch": 3, "at": "q = (0, 1/19, 1/3)", "equivalent_wavevectors": 6, "frequency_cm-1": 39, "speed_km_per_s": 5.1, "lifetime_ps": 13, "percent_of_heat": 1.3}], "heat_capacity_weighted_anharmonic_linewidth_percent_of_frequency": 2.6, "cubic_forces_at_classical_thermal_displacements_percent_of_harmonic": 23, "four_phonon_percent_of_heat_carrying_phonons_scattering": 12, "tunnelling_percent_of_conductivity": 4}, "ground_state": {"method": "r²SCAN+rVV10", "program": "dft", "energy_above_hull_meV_per_atom": 77, "magnetic_order": "none"}, "notes_on_the_results": {"notes": ["The conductivity would be 16% higher without four-phonon scattering, and unchanged in the relaxation-time approximation.", "Our own correction for the longest sound waves, which phono3py's mesh samples poorly, gives 7% of the conductivity.", "The grains' walls are taken to scatter every phonon. The conductivity in grains includes 0.12 W/(m K) of tunnelling, which was calculated again with the walls' scattering added to the modes' widths. The values by axis within one grain include tunnelling.", "Tunnelling isn't calculated again for the mean values without four-phonon scattering and with one isotope of each element, but is held at 0.12 W/(m K).", "By the fitted force constants, the lowest optical mode at Γ is 124 cm⁻¹, moving the atoms mostly perpendicular to c, with 44% of its kinetic energy on Ca, 39% on La and 14% on S; and the lowest mode of the waves that double the cell, at q = (0, 0, 3/2), is 60 cm⁻¹, moving the atoms mostly perpendicular to c, with 85% of its kinetic energy on La. A mode can be low because its atoms are heavy, so these shares needn't show which atom is held most loosely.", "A separate calculation of its harmonic spectrum, by frozen waves, found no imaginary mode at its own wavevectors."]}, "run_times": {"this_property": ["Drawing of randomly displaced supercells: 1 s on 4 vCPUs (Intel Xeon).", "r²SCAN+rVV10 single point, 60 runs: from 6 s (32 atoms, 12 k-points) to 20 s (32 atoms, 24 k-points) on 16 vCPUs (AMD EPYC), summing to 11 min.", "r²SCAN+rVV10 single point, 94 runs: from 8 s (16 atoms, 2×2×2 k-mesh) to 24 s (28 atoms, 8 k-points) on 4 vCPUs (AMD EPYC), summing to 26 min.", "r²SCAN DFPT permittivity and Born charges with their ground state (4 atoms, 256 k-points, further k-points of its own for the field's response): 36 s on 4 vCPUs (AMD EPYC).", "phono3py and FourPhonon, phonon Boltzmann transport with three-phonon scattering and randomly sampled four-phonon processes, after a fit of force constants to given forces (4 atoms, 3,249 three-phonon q-points): 3.4 min on 16 vCPUs (AMD EPYC).", "Together these used 5.5 vCPU-hours."]}}